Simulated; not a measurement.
{"formula": "BaMg2Pt2", "space_group": "I4/mmm", "property": "orbital make-up of the electronic states", "method": {"name": "r²SCAN, with Löwdin's projections of the states", "program": "our DFT code", "known_error": "In our tests on 61 crystals, our DFT code and VASP agreed within 0.05 eV on a centre and 1 point on a share nine times in ten, but another choice of orbitals often changes a share by 10 to 60% of itself, and typically moves a centre by 0.1 eV, or by 0.3 for an early metal's d and 0.7 for a metal's p."}, "notes": ["Our DFT code projects the states on free atoms' orbitals, made orthogonal by Löwdin's method, and our own script averages over energy, so counts and shares are approximate.", "A shell's centre is the mean energy of the middle 80% of its filled states, over all its element's atoms, and its marks are the means around their 10% and 90% points. Its count includes its share of the bonds, so a formally empty shell has one too.", "Energies are from the Fermi level, and states are counted down to −12 eV, or −17 for Ba 5p. A shell may have gaps between its marks, so its centre is a mean and needn't be a level. Weight in a distant band can pull a mark far out, and the centre too.", "Densities of states are of both spins, and are converged to about 5%, except beside narrow peaks and in dips. Those at the Fermi level are averaged over about 0.1 eV, so beside a steep edge they take in its tail.", "The empty d shell of Ba is projected on for the shares, and not for the counts.", "The d shell of Ba is wide enough to take in part of the neighbours' states, so its weight at the Fermi level can be too high.", "These states are calculated without spin–orbit coupling, which would split Ba 5p and Pt 5d."], "caution": "Some of these results are doubtful; see the notes after them.", "values": {"filled_shells": {"Ba 5p": {"electrons_per_atom": 6.0, "centre_eV": -13.51, "lower_mark_eV": -13.7, "upper_mark_eV": -13.0}, "Pt 5d": {"electrons_per_atom": 9.5, "centre_eV": -3.02, "lower_mark_eV": -3.9, "upper_mark_eV": -2.1}}, "states_at_the_fermi_level_per_eV_per_atom": 0.35, "mean_states_per_eV_per_atom_in_ranges_from_the_fermi_level": {"−1.5 to 0 eV": 0.27, "−0.3 to 0 eV": 0.33, "0 to 0.3 eV": 0.36, "0 to 1.5 eV": 0.49}, "shares_at_the_fermi_level_percent": {"Ba 5d": 24, "Pt 5d": 20, "the rest": 57}, "states_at_the_fermi_level_per_eV_per_atom_of_its_element": {"Ba 5d": 0.42, "Pt 5d": 0.18}}, "structure": {"cell": {"a": 4.367, "c": 11.923}, "sites": [["Ba", "2a", 0, 0, 0], ["Mg", "4d", 0, 0.5, 0.25], ["Pt", "4e", 0, 0, 0.385]], "relaxed_in": "r²SCAN", "starting_structure": "a calculated one from the Open Quantum Materials Database"}, "ground_state": {"method": "r²SCAN", "program": "our DFT code", "energy_above_hull_meV_per_atom": 0, "magnetic_order": "none"}, "notes_on_the_results": {"notes": ["Within 1.5 eV of the Fermi level the density of states, per eV and atom and averaged over about 0.1 eV, is highest (0.69) at the upper end of that range. Within 1.5 eV of the Fermi level it is lowest (0.15) at −1.40 eV.", "The rest of the states lies in shells that aren't named, such as most elements' outer s, or in no orbital, as between the atoms. At the Fermi level it is so large that the named shells are a poor description. Most metals' empty p shells aren't projected on, so their neighbours' counts and shares take in part of that weight."]}, "run_times": {"this_property": ["Our DFT code, r²SCAN single point with density of states, 2 runs (5 atoms, 9×9×9 k-mesh, 16×16×16 k-mesh for the density of states): 30 to 37 s each on 4 vCPUs (AMD EPYC).", "Of these, the runs added for the analysis of the shells (methods run: r²SCAN) used 2.5 vCPU-minutes.", "Of these, the runs added for the analysis of the Fermi level (methods run: r²SCAN) used 2.0 vCPU-minutes.", "A calculation may also rest on runs that weren't added for it."]}}